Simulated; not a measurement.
{"formula": "SrCa2Rh", "space_group": "Cmcm", "property": "core-level binding energy in X-ray photoemission", "of": {"line": "Ca 2p3/2"}, "method": {"name": "HSE06 without the valence electrons' spin–orbit coupling, with a core electron lifted to the Fermi level on one atom in a supercell of 48 atoms, and the valence electrons relaxed (ΔSCF)", "program": "dft", "known_error": "In our tests without moments, this calculation in HSE06 missed 25 measured lines of B to Ti by 0.45 eV on average, mostly on the low side."}, "notes": ["The energies are the calculation's own, with no measured line to set their scale. In the supercell, the DFT code's search for a lower state of the electrons was off. Satellites, vibrations and surfaces are left out."], "values": {"binding_energy_from_the_fermi_level_eV": 345.12, "counted_from": "the Fermi level"}, "structure": {"cell": {"a": 4.187, "b": 12.84, "c": 9.555}, "sites": [["Sr", "4c", 0, 0.0776, 0.25], ["Ca", "8f", 0, 0.3441, 0.0709], ["Rh", "4c", 0, 0.753, 0.25]], "relaxed_in": "r²SCAN", "starting_structure": "a calculated one from the Alexandria database"}, "ground_state": {"method": "r²SCAN", "program": "dft", "energy_above_hull_meV_per_atom": 26, "magnetic_order": "none"}, "notes_on_the_results": {"notes": ["The same calculation in plain r²SCAN gives 347.48 eV. Part of that difference is the core's own, and alike in all of the element's crystals."]}, "run_times": {"this_property": ["HSE06 single point (8 atoms, 96 k-points): 34 s on 16 vCPUs (Intel Xeon).", "HSE06 ΔSCF core-level binding energy from a ground state and a spin-polarised core-hole run (48 atoms, 16 k-points): 48 min on 32 vCPUs (AMD EPYC).", "r²SCAN single point (8 atoms, 96 k-points): 6 s on 4 vCPUs (AMD EPYC).", "r²SCAN ΔSCF core-level binding energy from a ground state and a spin-polarised core-hole run (48 atoms, 16 k-points): 14 min on 16 vCPUs (Intel Xeon).", "Together these used 29 vCPU-hours."]}}